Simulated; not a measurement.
{"formula": "C2H6TeI2", "space_group": "C2/c", "property": "band gap under pressure", "method": {"name": "r²SCAN+rVV10, from cells of slightly less and more volume with the shape and atoms relaxed, at 0 K", "program": "dft", "known_error": "In our tests of r²SCAN on nine mostly stiff crystals without moments, the gap's dE/d ln V was on average 1.0 eV from the measured one and its dE/dP 7 meV per GPa, though a soft crystal's error per GPa can be many times that."}, "notes": ["Its molecules, chains or layers are only weakly bound to one another, so the modulus, and any slope per GPa, is rough.", "The slopes leave out spin–orbit coupling, which can change them.", "The remaining notes are on the crystal's structure and ground state.", "With spin–orbit coupling a gap in r²SCAN+rVV10 is usually too narrow, so it needn't be nearer the real one than the gap without."], "caution": "The crystal's structure or ground state is in some doubt; see the notes after the results.", "values": {"gap_slope_with_pressure_meV_per_GPa": -314, "gap_slope_with_log_volume_eV": 2.79, "least_direct_gap_slope_with_log_volume_eV": 2.79, "hydrostatic_bulk_modulus_GPa": 8.9}, "structure": {"cell": {"a": 7.226, "b": 15.321, "c": 7.258, "beta": 96.48}, "sites": [["C", "8f", 0.1607, 0.1774, 0.1183], ["H", "8f", 0.0749, 0.2007, -0.0044], ["H", "8f", 0.1971, 0.2295, 0.2175], ["H", "8f", 0.2161, 0.3569, 0.9176], ["Te", "4e", 0, 0.0841, 0.25], ["I", "8f", 0.2069, 0.4094, 0.4345]], "relaxed_in": "r²SCAN+rVV10", "starting_structure": "a measured one from the Crystallography Open Database"}, "ground_state": {"method": "r²SCAN+rVV10", "program": "dft", "energy_above_hull_meV_per_atom": 57, "band_gap_eV": 1.85, "band_gap_with_spin_orbit_eV": 1.72, "magnetic_order": "none"}, "notes_on_the_results": {"notes": ["With 2% less and more volume (steps of 0.02 in ln V), and the shape and atoms relaxed, the pressure changes by +0.19 and −0.16 GPa, which is a bulk modulus of 8.9 GPa. Each 1% of volume changes a by 0.07%, b by 0.29% and c by 0.67%, and the angles too.", "The r²SCAN+rVV10 gap changes by −57 meV when squeezed and by +55 meV when stretched, so dE/d ln V is 2.79 eV and dE/dP is −314.5 meV per GPa.", "The least direct gap changes by −57 meV when squeezed and by +55 meV when stretched, so its dE/d ln V is 2.79 eV and its dE/dP is −314.0 meV per GPa.", "The remaining notes are on the crystal's structure and ground state.", "In our tests on crystals of molecules, so narrow a gap in r²SCAN+rVV10 was typically 25 to 40% narrower than HSE06's, which may itself be too narrow."]}, "run_times": {"this_property": ["r²SCAN+rVV10 relaxation in a fixed cell, 9 runs (22 atoms, 108 k-points): from 8 s (1 step) to 39 s (6 steps) on 16 vCPUs, summing to 3.6 min.", "r²SCAN+rVV10 single point with band energies, 3 runs (22 atoms): from 6 s (36 k-points, bands at 39 k-points) to 10 s (32 k-points, bands at 42 k-points) on 16 vCPUs, summing to 23 s.", "Together these used 63 vCPU-minutes."]}}